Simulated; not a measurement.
{"formula": "LaSc2Ir9", "space_group": "R-3m", "property": "plasma frequency and Fermi velocity", "method": {"name": "r²SCAN", "program": "The DFT code and BoltzTraP2 26.3.1", "known_error": "In our tests on 28 metals, its plasma frequencies missed the measured ones by 13% in the median and were mostly too high, most of all in the magnets Fe and FeSn, at 1.7 and 2.6 times the measured."}, "notes": ["BoltzTraP2 interpolated the bands from 1943 irreducible k-points. The sums over the Fermi surface are at 300 K, without spin–orbit coupling. The plasma frequency is Drude's, unscreened. All electrons are taken to have one mean free path λ, which isn't calculated. Correlations that make electrons heavier are left out."], "structure": {"cell": {"a": 5.262, "c": 25.744}, "sites": [["La", "3a", 0, 0, 0], ["Sc", "6c", 0, 0, 0.1401], ["Ir", "3b", 0, 0, 0.5], ["Ir", "6c", 0, 0, 0.3343], ["Ir", "18h", 0.1648, 0.8352, 0.2485]], "relaxed_in": "r²SCAN", "starting_structure": "a calculated one from the Alexandria database"}, "values": {"plasma_frequency_eV": 3.21, "rms_fermi_velocity_1e5_m_per_s": 2.48, "resistivity_times_mean_free_path_1e-16_ohm_m2": 12.8, "lowest_plasma_frequency_eV": 3.12, "highest_plasma_frequency_eV": 3.38, "resistivity_times_mean_free_path_along_best_axis_1e-16_ohm_m2": 12.1, "resistivity_times_mean_free_path_along_worst_axis_1e-16_ohm_m2": 13.2}, "ground_state": {"method": "r²SCAN", "program": "dft", "energy_above_hull_meV_per_atom": 66, "magnetic_order": "none"}, "notes_on_the_results": {"notes": ["The plasma frequency is 3.12 eV in the ab plane and 3.38 along c, with a root mean square of 3.21. On their own k-mesh, these sums have 1.10 states per eV and atom at the Fermi level.", "The resistivity times λ is 13.2 × 10⁻¹⁶ Ω m² in the ab plane and 12.1 along c, with a harmonic mean of 12.8."]}, "run_times": {"this_property": ["r²SCAN single point with band energies (12 atoms, 256 k-points, bands at 48 k-points): 15 s on 4 vCPUs (AMD EPYC).", "r²SCAN single point with band energies, 9 runs (12 atoms, 256 k-points): from 14 s (bands at 132 k-points) to 63 s (bands at 971 k-points) on 16 vCPUs, summing to 4.2 min.", "BoltzTraP2, band interpolation and Boltzmann transport, 5 runs (12 atoms, 8 bands): from 4 s (48 irreducible k-points) to 24 s (1,943 irreducible k-points) on 4 vCPUs (Intel Xeon), summing to 43 s.", "Together these used 71 vCPU-minutes."]}}